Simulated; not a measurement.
{"formula": "ZnIn2Se2S2", "space_group": "P1", "property": "point defect", "of": {"defect": "Zn vacancy"}, "method": {"name": "r²SCAN+rVV10 supercell at one k-point, searched from several starting structures in PBEsol, corrected for its size, and set against HSE06's band edges", "program": "VASP 6.6.1, with our DFT code for the band edges and the permittivity, and pydefect 0.10.1 for the correction", "known_error": "This sort of defect wasn't checked systematically, but donors' levels deeper than 0.1 eV were 0.4 eV from measured ones on average, and anion vacancies' 0.6 eV, and localised holes were up to 0.8 eV too deep; formation energies were 0.5 eV off for Schottky and Frenkel pairs, nearly all in halides, and a like calculation of neutral oxygen vacancies was 0.8 eV off."}, "notes": ["Charges from +4 to −2 were calculated, in a supercell of 49 atoms whose images lie 10.5 Å apart. There, at one mean-value k-point, away from Γ, VASP relaxed 50 defect structures with PBEsol, and then, with r²SCAN+rVV10, the best at each charge that the defect held. A relaxation stops, often at its first step in the second functional, once it is predicted to gain under 4 meV more in the first or 8 meV in the second, and that gain is counted. One that runs out of steps may have up to 50 meV left. The size correction (after Kumagai and Oba) uses a static permittivity of 9.3 to 10.2 by axis.", "The remaining notes are on the crystal's structure and ground state.", "The gap in r²SCAN+rVV10 is typically 20 to 30% too narrow, by our tests."], "caution": "Some of these results are doubtful; see the notes after them.", "values": {"host_band_gap_eV": 2.18, "stable_charges": [2, 0, -1, -2], "further_charges_may_be_stable": true, "transition_levels": [{"charges": "+2/0", "above_valence_band_eV": 0.14, "below_conduction_band_eV": 2.04}, {"charges": "0/-1", "above_valence_band_eV": null, "below_conduction_band_eV": null}, {"charges": "-1/-2", "above_valence_band_eV": 1.3, "below_conduction_band_eV": 0.88, "kind": "hole localised at the defect"}], "formation_energy_with_fermi_level_at_valence_band_top_eV": {"+4": 2.39, "+3": 1.88, "+2": 1.63, "+1": 2.1, "0": 1.92, "-1": 2.56, "-2": 3.86}, "formation_energy_with_fermi_level_in_mid_gap_eV": 1.47, "growth_for_these_energies": {"favours_the_defect": "most", "chemical_potentials_from_elements_at_0_K_eV": {"Zn": -1.81}, "in_equilibrium_with": ["the phases into which the crystal would decompose, in its place", "elemental Se", "solid ZnIn₂Se₄ from the Materials Project", "solid In₂Se₃ from the Materials Project"]}, "opposite_growth": {"chemical_potentials_from_elements_at_0_K_eV": {"Zn": -1.0}, "in_equilibrium_with": ["the phases into which the crystal would decompose, in its place", "solid ZnIn₂S₄ from the Materials Project", "solid ZnIn₂Se₄ from the Materials Project", "solid InSe from the Materials Project", "solid ZnS from the Materials Project"], "adds_to_formation_energy_eV": 0.82}, "unpaired_electrons": {"+2": 0, "0": 0, "-1": 1, "-2": 0}, "capture_of_a_carrier": {"charge_before": -1, "captures": "electron", "zero_phonon_line_eV": 0.88, "relaxation_energy_eV": 0.37, "mean_phonon_energy_meV": 21, "huang_rhys_factor": 17.5, "classical_barrier_to_nonradiative_capture_eV": 0.18, "emission_peak_if_radiative_eV": 0.52, "emission_width_at_300_K_eV": 0.33}}, "structure": {"cell": {"a": 5.554, "b": 5.603, "c": 6.878, "alpha": 113.34, "beta": 113.83, "gamma": 89.97}, "sites": [["Zn", "1a", 0, 0, 0], ["In", "1a", 0.5019, 0.4864, 0.0034], ["In", "1a", 0.7421, 0.2404, 0.5018], ["Se", "1a", 0.1322, 0.6447, 0.7328], ["Se", "1a", 0.9236, 0.8591, 0.2698], ["S", "1a", 0.3499, 0.3689, 0.2528], ["S", "1a", 0.6189, 0.0925, 0.7507]], "relaxed_in": "r²SCAN+rVV10", "starting_structure": "a calculated one from the Open Quantum Materials Database"}, "ground_state": {"method": "r²SCAN+rVV10", "program": "our DFT code", "energy_above_hull_meV_per_atom": 18, "magnetic_order": "none"}, "notes_on_the_results": {"notes": ["Aligned by the mean electrostatic potential, HSE06's valence-band top lies 0.31 eV below r²SCAN+rVV10's, and its conduction-band bottom 0.21 eV above r²SCAN+rVV10's, whose gap is 1.67 eV with the supercell's settings. Unless it is said below, a deep level stays put while those edges move, so its depth changes by that edge's shift.", "The level (+2/0) takes more than one electron at once (negative U), and there the charge +1 lies 0.32 eV higher. The level (0/−1) isn't settled, since if the localised hole comes out too deep, it comes out too near the valence band. The crossing (0/−2) doesn't depend on that, and lies 0.97 eV above the valence-band top. At the level (−1/−2) the hole is localised on a pair of Se that were 3.77 Å apart. Its energy is taken from the orbital that it empties, in the distorted cell with that orbital filled, since r²SCAN would spread it out, and moves with the valence-band top from r²SCAN to HSE06.", "At a charge of −2, its 2 nearest S (at first 2.34 Å away) move about 0.05 Å inwards, and its 2 nearest Se (at first 2.46 Å away) move about 0.15 Å inwards. At a charge of 0, one Se atom nearby moves 1.3 Å towards the site, and then has 1 Se at 2.46 Å and 2 In at 2.77 Å. At a charge of +2, one Se atom nearby moves 3.0 Å, into the empty site, and then has 2 S at 2.38 to 2.55 Å and 1 Se at 2.61 Å. At a charge of −1 the defect has the localised hole. It is shared by two Se, which close from 3.77 to 3.31 Å and hold 40% and 36% of its orbital.", "At a charge of +4 it or the atoms near it can rearrange, but the best such structure that was found misses being stable by 0.75 eV where it comes nearest: one Se atom nearby moves 2.4 Å, into the empty site, and then has 2 S at 2.23 Å and 1 Se at 2.47 Å.", "These energies put the crystal 18 meV per atom above its competing phases of other formulas, which is within the functional's error, so it is taken as level with them, which narrows the chemical potentials' range or fixes them.", "At a charge of −1 the defect can capture an electron from the conduction-band bottom, which frees 0.88 eV. The atoms then move, by 5.0 amu^½ Å in mass-weighted distance, and give 0.37 eV to phonons, so the emission peaks at 0.52 eV. Of that relaxation, 0.06 eV is the correction for the cell's size, mostly for the ions' polarisation beyond it. The motion and its forces are only those within the cell. By the forces that set off that motion, the phonons' mean energy is 21 meV, and so the Huang–Rhys factor is 17. That makes the band 0.21 eV wide at half its height in the cold, and 0.33 eV at 300 K. The two states' parabolas cross 0.18 eV up, which is the classical barrier to capture without light. Any error in HSE06's gap passes into these energies. Stiff modes rule the phonons' mean energy, so the Huang–Rhys factor is a lower bound. In our tests in GaN, this method's emission peaks were 0.15 to 0.9 eV too low.", "At a charge of 0 or above, the vacancy's holes can bond the anions around it in many ways. So further starting structures brought those anions together, or moved one towards the empty site. The most promising new structures, if any, were also relaxed in r²SCAN+rVV10, and count where it finds them clearly lower. A still lower one isn't ruled out. That near the valence-band top, and at so high a charge, (+2/0) may not lie in the gap at all, given the error of the correction for the cell's size.", "With the Fermi level at the valence-band top, In on Zn's site and a distant vacancy of In together cost 1.0 eV less, so there this vacancy may turn into such a pair.", "These numbers aren't settled, and are only for information. Counted from the valence-band top, the runs put the level (0/−1) at 0.64 eV.", "With the Fermi level less than 0.25 eV below the conduction-band bottom its energy is below zero, so it would form until it had pushed the Fermi level back.", "At a charge of +3, where it isn't stable, the last carriers may be the band's own, which only so small a cell holds near the defect. The size correction reaches 2.4 eV, so the energy at a charge of +4 is less sure. The level (+2/0) lies inside r²SCAN's own valence band, and would leave the gap if it moved with that edge to HSE06's. At a charge of +2 it has in effect become Se on Zn's site beside a vacancy of Se. No barrier to that change was calculated, so a plain vacancy may persist, with other levels. Only the nearest neighbours are listed, so longer bonds may be left out."]}, "run_times": {"this_property": ["Our DFT code, r²SCAN single point (7 atoms, 4×4×4 k-mesh): 13 s on 4 vCPUs (AMD EPYC).", "Our DFT code, r²SCAN single point (7 atoms, 294 k-points): 16 s on 16 vCPUs (AMD EPYC).", "Our DFT code, r²SCAN single point with band energies (7 atoms, 4×4×4 k-mesh, bands at 202 k-points): 14 s on 16 vCPUs (AMD EPYC).", "Our DFT code, r²SCAN single point with band energies (7 atoms, 4×4×4 k-mesh, bands at 7 k-points): 12 s on 4 vCPUs (AMD EPYC).", "Our DFT code, HSE06 single point (7 atoms, 4×4×4 k-mesh): 50 s on 16 vCPUs (AMD EPYC).", "Our DFT code, r²SCAN single point with band energies (7 atoms, 150 k-points, bands at 4 k-points): 27 s on 4 vCPUs (Intel Xeon).", "Our DFT code, r²SCAN DFPT Γ-point phonons, permittivity and Born charges with their ground state (7 atoms, 96 k-points, 294-point k-mesh for the density and further k-points of its own for the field's response): 85 s on 16 vCPUs (AMD EPYC).", "pydefect, finite-size charge corrections, 52 runs: 2 to 5 s each on 4 vCPUs, summing to 2.1 min.", "Its runs, timed or not, include those on the perfect crystal, and any on an element, but not those behind its hull of competing phases."]}}